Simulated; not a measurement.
{"material": "amorphous TiZrO₄ on 4H-SiC", "family": "amorphous insulators on GaN and silicon carbide", "design": {"channel": "4H-SiC", "host": "Zr", "guest": "Ti", "share": 0.5, "nitrogen": 0}, "what": "one cell of amorphous TiZrO₄", "formula": "Ti17Zr17O68", "method": "Quenched from the melt with the learned potential PET-MAD, which also gave the vibrations, and relaxed with its cell in r²SCAN (our DFT code). The gap with vibrations is from one snapshot, so its difference from the gap at rest is noisy. A gap is at Γ. It passes over one filled level for every 20 anions, and up to as many empty ones that are spread over fewer than ten atoms. The optical permittivity is from r²SCAN in VASP.", "check_against_measurements": {"summary": "Barriers for holes were compared with 18 photoemission values from three groups, mostly of simple oxides on GaN. A change of insulator within one group's values was 0.63 eV off, against 1.03 eV for predicting no change, but among the metal oxides alone it was hardly better than predicting no change. Barriers for electrons failed the same check (1.6 eV off, no better than no change), and oxynitrides, the interface's own dipole and the other properties are unchecked.", "properties": {"barrier for holes": {"bar": "missed, with an error in a change of 0.63 eV, where 0.5 was allowed and predicting no change gives 1.03", "least_change_taken_as_resolved": "0.65 eV"}}, "failed": {"barrier for electrons": "an error in a change of 1.63 eV, against a bar of 0.50 and 1.60 for predicting no change"}}, "caveats": ["The hybrid's gaps of these glasses can miss those of real films by about 2 eV either way. Silica's is 9.9 eV against a measured 8.9 (Afanas'ev and Stesmans, 2000), and MgO's barriers on GaN are 2.3 eV for holes and 0.1 for electrons, against a measured 1.2 and 2.8 (Supardan and colleagues, 2019)."], "caution": "Some of these results are doubtful; see the notes after them.", "quench_ps": 14.4, "partly_crystallised": false, "density_g_cm3": 4.299, "optical_permittivity_zz": 4.51, "gap_ev": {"r2scan": 3.381, "hse06": 4.595, "dielectric_dependent_pbe0": 5.087, "dielectric_dependent_pbe0_with_vibrations": 4.92}, "cations": {"Ti": {"anions_around": 5.118, "median_bond_angstrom": 1.901}, "Zr": {"anions_around": 6.588, "median_bond_angstrom": 2.142}}, "largest_force_left_ev_angstrom": 0.023, "structure_from_learned_potential": {"lattice_angstrom": [[11.007, 0.0, 0.0], [0.0, 11.007, 0.0], [0.0, 0.0, 11.007]], "sites_fractional": [["Ti", 0.0101, 0.3567, 0.3733], ["O", 0.2604, 0.0022, 0.1707], ["Zr", 0.3769, 0.8155, 0.8656], ["O", 0.3852, 0.6319, 0.937], ["Zr", 0.0855, 0.8318, 0.8848], ["O", 0.6767, 0.5801, 0.2569], ["O", 0.816, 0.3406, 0.8089], ["Zr", 0.5188, 0.4055, 0.602], ["O", 0.1381, 0.6963, 0.0304], ["O", 0.3284, 0.1836, 0.7996], ["O", 0.4741, 0.6609, 0.2055], ["Ti", 0.7872, 0.4549, 0.6968], ["O", 0.1272, 0.1689, 0.6217], ["O", 0.5125, 0.3801, 0.9502], ["O", 0.3986, 0.2851, 0.5443], ["Zr", 0.1334, 0.0555, 0.2753], ["Zr", 0.6549, 0.769, 0.2197], ["Zr", 0.7477, 0.1745, 0.8133], ["Ti", 0.5251, 0.983, 0.6124], ["Ti", 0.8677, 0.8784, 0.3812], ["O", 0.5751, 0.2652, 0.7355], ["O", 0.7237, 0.1703, 0.3992], ["O", 0.5701, 0.7543, 0.8621], ["O", 0.1511, 0.5018, 0.8562], ["O", 0.7121, 0.8779, 0.0639], ["O", 0.3445, 0.4784, 0.3311], ["O", 0.91, 0.5431, 0.6447], ["O", 0.5091, 0.5688, 0.4907], ["O", 0.8511, 0.1422, 0.9738], ["Ti", 0.3326, 0.6705, 0.115], ["O", 0.0461, 0.195, 0.3826], ["Zr", 0.7967, 0.4895, 0.1306], ["Zr", 0.8645, 0.9989, 0.0889], ["Ti", 0.2563, 0.9027, 0.5354], ["O", 0.4056, 0.4588, 0.7433], ["O", 0.2331, 0.0382, 0.441], ["O", 0.5817, 0.8308, 0.5958], ["Ti", 0.635, 0.0351, 0.3261], ["Ti", 0.0071, 0.2346, 0.0143], ["O", 0.8695, 0.1238, 0.6811], ["Ti", 0.744, 0.325, 0.4149], ["O", 0.7053, 0.3738, 0.5761], ["O", 0.2321, 0.9584, 0.8926], ["Ti", 0.97, 0.1633, 0.5545], ["O", 0.9289, 0.0109, 0.4956], ["O", 0.8044, 0.0135, 0.2582], ["O", 0.1557, 0.3109, 0.0585], ["O", 0.3612, 0.8235, 0.0557], ["Zr", 0.2444, 0.2351, 0.4822], ["Zr", 0.6485, 0.906, 0.8915], ["O", 0.6414, 0.5317, 0.7306], ["O", 0.2169, 0.7372, 0.8066], ["O", 0.532, 0.9125, 0.2254], ["O", 0.5346, 0.0438, 0.4614], ["O", 0.0802, 0.1867, 0.875], ["Zr", 0.1004, 0.4988, 0.0291], ["O", 0.0134, 0.1176, 0.1401], ["O", 0.8527, 0.7679, 0.2489], ["O", 0.1165, 0.8379, 0.5719], ["Zr", 0.0304, 0.6664, 0.5877], ["Ti", 0.4678, 0.7143, 0.56], ["O", 0.3519, 0.7873, 0.4664], ["O", 0.5655, 0.1295, 0.1991], ["O", 0.8816, 0.7917, 0.5253], ["O", 0.6881, 0.5643, 0.0049], ["O", 0.1939, 0.5825, 0.6165], ["O", 0.7225, 0.3212, 0.1235], ["O", 0.991, 0.8737, 0.0488], ["Zr", 0.9106, 0.9204, 0.6728], ["O", 0.1472, 0.3973, 0.4671], ["Ti", 0.1853, 0.0962, 0.7957], ["Ti", 0.2685, 0.5689, 0.7611], ["O", 0.9401, 0.3871, 0.0262], ["Ti", 0.1876, 0.5445, 0.3541], ["O", 0.2781, 0.5054, 0.0928], ["Ti", 0.4708, 0.2433, 0.8611], ["O", 0.6082, 0.165, 0.9459], ["O", 0.0575, 0.9768, 0.7575], ["O", 0.0493, 0.6284, 0.4067], ["Zr", 0.5484, 0.5557, 0.8876], ["O", 0.9526, 0.5929, 0.1209], ["O", 0.9097, 0.3159, 0.5123], ["Zr", 0.3092, 0.3349, 0.1624], ["O", 0.262, 0.223, 0.2974], ["O", 0.9707, 0.7608, 0.7571], ["O", 0.3965, 0.201, 0.0564], ["O", 0.408, 0.6904, 0.7072], ["O", 0.8579, 0.3997, 0.3045], ["O", 0.691, 0.8641, 0.3762], ["O", 0.363, 0.9497, 0.6644], ["Ti", 0.5142, 0.5063, 0.3065], ["O", 0.2133, 0.6825, 0.2484], ["O", 0.5868, 0.3793, 0.3905], ["Ti", 0.5774, 0.2662, 0.0938], ["O", 0.0353, 0.8997, 0.3007], ["O", 0.8158, 0.9454, 0.8341], ["O", 0.4926, 0.3916, 0.1796], ["Zr", 0.425, 0.0095, 0.1057], ["O", 0.6248, 0.0315, 0.7344], ["O", 0.4778, 0.97, 0.9295], ["Zr", 0.0381, 0.7435, 0.1867], ["O", 0.1037, 0.4453, 0.2498]]}, "structure_after_r2scan": {"lattice_angstrom": [[11.087, -0.072, -0.158], [-0.072, 11.073, 0.299], [-0.158, 0.299, 10.873]], "sites_fractional": [["Ti", 0.0097, 0.3528, 0.3712], ["O", 0.2618, 0.0183, 0.1649], ["Zr", 0.3869, 0.8237, 0.8653], ["O", 0.3882, 0.6369, 0.9457], ["Zr", 0.0961, 0.8263, 0.885], ["O", 0.6811, 0.5812, 0.2483], ["O", 0.8118, 0.3432, 0.8298], ["Zr", 0.5263, 0.4039, 0.5959], ["O", 0.1457, 0.6971, 0.0364], ["O", 0.3048, 0.197, 0.8072], ["O", 0.4779, 0.6662, 0.2116], ["Ti", 0.7881, 0.4538, 0.7065], ["O", 0.1223, 0.1556, 0.6249], ["O", 0.5122, 0.4044, 0.9634], ["O", 0.3935, 0.2941, 0.5425], ["Zr", 0.1371, 0.0633, 0.2702], ["Zr", 0.6574, 0.7695, 0.2205], ["Zr", 0.7175, 0.1922, 0.7951], ["Ti", 0.5309, 0.9766, 0.6064], ["Ti", 0.8668, 0.8782, 0.3805], ["O", 0.548, 0.2694, 0.7346], ["O", 0.7226, 0.1761, 0.3951], ["O", 0.5658, 0.7653, 0.8734], ["O", 0.1523, 0.5089, 0.8652], ["O", 0.7228, 0.8578, 0.0649], ["O", 0.3495, 0.4778, 0.334], ["O", 0.9124, 0.5313, 0.6384], ["O", 0.5074, 0.5766, 0.4882], ["O", 0.7901, 0.0645, 0.9401], ["Ti", 0.3351, 0.6756, 0.113], ["O", 0.045, 0.1938, 0.3784], ["Zr", 0.7983, 0.4959, 0.1257], ["Zr", 0.8682, 0.9844, 0.0923], ["Ti", 0.2588, 0.8986, 0.5397], ["O", 0.4003, 0.4447, 0.7615], ["O", 0.2332, 0.0375, 0.4429], ["O", 0.5855, 0.8273, 0.5929], ["Ti", 0.6348, 0.0359, 0.3154], ["Ti", 0.0217, 0.2506, 0.0164], ["O", 0.8576, 0.1231, 0.6854], ["Ti", 0.7519, 0.3228, 0.428], ["O", 0.7136, 0.3419, 0.6048], ["O", 0.2338, 0.9615, 0.8834], ["Ti", 0.9583, 0.1513, 0.5633], ["O", 0.9164, 0.0043, 0.4974], ["O", 0.7979, 0.0169, 0.2538], ["O", 0.1623, 0.3142, 0.0604], ["O", 0.3578, 0.8314, 0.0551], ["Zr", 0.2413, 0.231, 0.4872], ["Zr", 0.6641, 0.9144, 0.8904], ["O", 0.6389, 0.5262, 0.7195], ["O", 0.2314, 0.7414, 0.8037], ["O", 0.5393, 0.9185, 0.2141], ["O", 0.5358, 0.0403, 0.4523], ["O", 0.0586, 0.1873, 0.8744], ["Zr", 0.1012, 0.5089, 0.0411], ["O", 0.0015, 0.1214, 0.1296], ["O", 0.8581, 0.7746, 0.2496], ["O", 0.1189, 0.8361, 0.5745], ["Zr", 0.0357, 0.6573, 0.5862], ["Ti", 0.4697, 0.7129, 0.5624], ["O", 0.3474, 0.7847, 0.471], ["O", 0.5598, 0.1358, 0.1927], ["O", 0.8912, 0.7764, 0.519], ["O", 0.6984, 0.5691, 0.9881], ["O", 0.2016, 0.5812, 0.6199], ["O", 0.7301, 0.3263, 0.1157], ["O", 0.9965, 0.8687, 0.0452], ["Zr", 0.9092, 0.8939, 0.6688], ["O", 0.1465, 0.3927, 0.4709], ["Ti", 0.1681, 0.1011, 0.7988], ["Ti", 0.2718, 0.5707, 0.7712], ["O", 0.9464, 0.396, 0.031], ["Ti", 0.1939, 0.5404, 0.3587], ["O", 0.2805, 0.5071, 0.0992], ["Ti", 0.4395, 0.2854, 0.8595], ["O", 0.5935, 0.1964, 0.9395], ["O", 0.0353, 0.9732, 0.7743], ["O", 0.0587, 0.6322, 0.4008], ["Zr", 0.5497, 0.5724, 0.8772], ["O", 0.9548, 0.6008, 0.1251], ["O", 0.9146, 0.3089, 0.5146], ["Zr", 0.3226, 0.3407, 0.1682], ["O", 0.2614, 0.2277, 0.3015], ["O", 0.9927, 0.742, 0.7549], ["O", 0.3938, 0.2196, 0.0484], ["O", 0.425, 0.6734, 0.7166], ["O", 0.8567, 0.4021, 0.3089], ["O", 0.6946, 0.8605, 0.3772], ["O", 0.3748, 0.9378, 0.6672], ["Ti", 0.5182, 0.5117, 0.3065], ["O", 0.2214, 0.6804, 0.2515], ["O", 0.5999, 0.3953, 0.4151], ["Ti", 0.5826, 0.2788, 0.0828], ["O", 0.0356, 0.9089, 0.2945], ["O", 0.7818, 0.8568, 0.779], ["O", 0.5027, 0.391, 0.1961], ["Zr", 0.4267, 0.0206, 0.0943], ["O", 0.6249, 0.0381, 0.728], ["O", 0.4884, 0.9766, 0.9294], ["Zr", 0.0432, 0.7442, 0.1969], ["O", 0.1056, 0.4481, 0.2505]]}, "notes_on_the_results": {"known_limit": "Against 12 measured cases on GaN and SiC, ten of this method's conduction edges were within about 0.8 eV, as often high as low. MgO's was about 3 eV too low, and that of an oxide of Al and Ti 1.5 eV too high. So a change in the barrier for electrons between insulators was no better than predicting none. "}, "run_times": ["r²SCAN and HSE06 on the channel's crystal in our DFT code (8 atoms): 8 s on 16 vCPUs (Intel Xeon).", "melt, quench and vibrations of the glass with PET-MAD, 6 runs (102 atoms): 2,194 to 2,391 s each on 4 vCPUs (AMD EPYC).", "r²SCAN relaxation of the glass in our DFT code, 6 runs (102 atoms): 197 to 499 s each on 16 vCPUs (AMD EPYC, Intel Xeon).", "levels of the glass in our DFT code, once with HSE06 and twice with dielectric-dependent PBE0, 6 runs (102 atoms): 235 to 351 s each on 16 vCPUs (AMD EPYC, Intel Xeon).", "melt and quench of the insulator on the channel with PET-MAD, 10 runs (276 atoms): 618 to 2,165 s each on 16 vCPUs (AMD EPYC, Intel Xeon).", "r²SCAN relaxation of the stack in our DFT code, 10 runs (372 atoms): 172 to 647 s each on 16 vCPUs (AMD EPYC, Intel Xeon)."]}